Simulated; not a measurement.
{"formula": "La2Zn5Si3", "space_group": "P-4m2", "property": "optical response and colour of a metal", "method": {"name": "r²SCAN", "program": "our DFT code", "known_error": "In our tests on 21 metals, its reflectance near 633 nm missed the measured one by 4 percentage points in the median, but by 19 to 28 in copper, TiN and AuAl₂, and in an earlier test by 38 in VN."}, "notes": ["The spectrum is that of independent particles, without local fields or spin–orbit coupling. The free electrons' damping isn't calculated, but taken as 0.1 eV. The transitions between bands are smeared by 0.1 eV, and their lifetimes, which would smooth peaks and dips, are left out.", "A reflectance is a flat surface's at normal incidence, and the colour is that of its mirror reflection in daylight. They and ε are means over polarisations. The film is free-standing and has that mean ε, and the sunlight is AM1.5G. The sphere is far smaller than the wavelength, and a value for a range is a mean over photon energy.", "r²SCAN misplaces the f levels of La, so the transitions from or to them are unreliable.", "The lowest plasmon is taken as the first energy at which ε₁ rises through zero with an ε₂ under 2, or under 5 if that zero is sharp. The strongest peak of energy loss can lie far higher. Over 8 eV ε₁ often grazes zero, so the plasmon can be many eV wide, and another zero could have counted. Its energy hasn't been tested against measurement."], "structure": {"cell": {"a": 4.355, "c": 9.924}, "sites": [["La", "2g", 0, 0.5, 0.2538], ["Zn", "1a", 0, 0, 0], ["Zn", "1b", 0.5, 0.5, 0], ["Zn", "1c", 0.5, 0.5, 0.5], ["Zn", "2g", 0, 0.5, 0.8696], ["Si", "1d", 0, 0, 0.5], ["Si", "2g", 0, 0.5, 0.6234]], "relaxed_in": "r²SCAN", "starting_structure": "a calculated one from the Alexandria database"}, "values": {"unscreened_plasma_energy_of_free_electrons_eV": 2.79, "least_unscreened_plasma_energy_over_polarisations_eV": 2.36, "polarisation_of_plasmon_and_onset": "across c", "lowest_plasmon_eV": 13.6, "interband_onset_eV": null, "reflectance_percent": {"450 nm": 63, "550 nm": 63, "633 nm": 65, "650 nm": 65}, "permittivity_at_633_nm": {"ε1": -8.0, "ε2": 29}, "interband_ε2": {"0.5 eV": 96, "0.75 eV": 65, "1 eV": 44, "1.25 eV": 45, "1.5 eV": 35, "2 eV": 28, "3 eV": 14, "5 eV": 7.7}, "plasmonic_quality_−ε1/ε2_at_633_nm": 0.27, "colour_CIELAB": {"L*": 84, "a*": 1, "b*": 1, "C*": 1}, "sunlight_absorbed_by_an_opaque_piece_percent": 35, "daylight_through_a_10_nm_film_percent": 16, "width_of_hyperbolic_range_eV": 0.0, "absorption_of_a_small_sphere_in_water_um2_per_um3": {"400 to 700 nm": 12, "700 to 1350 nm": 3.7}, "mean_interband_ε2_from_800_to_2500_nm": 52}, "ground_state": {"method": "r²SCAN", "program": "our DFT code", "energy_above_hull_meV_per_atom": 113, "magnetic_order": "none"}, "repeats": [{"of": "a metal's optical spectrum", "report": ["Where the record gives no value, any figure that this repeat has for it isn't a value either.", "Optical spectrum by independent particles, in VASP with r²SCAN, on the structure that r²SCAN relaxed in our DFT code, without local fields or spin–orbit coupling. It takes from our DFT code what the highest bands add to ε₁. The free electrons' damping isn't calculated, but taken as 0.1 eV. VASP smears the transitions by 0.24 eV, against 0.1 in our DFT code, so more of the lowest ones' absorption can show at 0.5 eV.", "The free electrons' plasma energy is 3.04 eV (3.3 across c and 2.5 along c). The plasmon is given for light polarised across c, where the crystal conducts best. That polarisation's ε₁ first rises through zero at 0.28 eV, but with an ε₂ of 186 that is too damped to count as a plasmon. The lowest zero that is sharp, or has little loss, is the plasmon at 13.61 eV.", "The transitions between bands give a mean ε₂ of 103 at 0.5 eV, 49 at 1 eV, 28 at 2 eV, 15 at 3 eV and 7.8 at 5 eV. For light polarised across c, their ε₂ is already over 1 at 0.3 eV, the lowest energy that is looked at, so no onset is given. A clear window, in which it stays under 1 just above the plasmon, is looked for only where the plasmon lies under 5 eV.", "At 633 nm (1.96 eV) the mean ε is −6.6 + 29i, so that −ε₁/ε₂ is 0.22, and a flat surface reflects 64%, as a mean over polarisations. By axis it reflects 66% across c and 60% along c, a contrast of 6 points.", "It reflects 62% at 450 nm, 63% at 550 nm and 64% at 650 nm. In daylight that is a lightness L* of 83, with a* = 0 (red is positive and green negative) and b* = 1 (yellow is positive and blue negative), for a chroma of 1.", "An opaque piece absorbs 35% of sunlight (AM1.5G), and a free film 10 nm thick, with its ε averaged over directions, would pass 16% of daylight.", "A sphere of it in water, far smaller than the wavelength, has a cross-section for absorption, in μm² for each μm³, of 12 from 400 to 700 nm and 3.6 from 700 to 1350 nm, as means over photon energy. It has no strong, clear peak between 0.5 and 5 eV, but rises to 66 by 5 eV. The sphere's plasmon needs ε₁ near −3.5 and a small ε₂.", "From 800 to 2500 nm the transitions between bands give a mean ε₂ of 55. Within that range their ε₂ is 103 at 0.5 eV, 65 at 0.75 eV, 49 at 1 eV, 43 at 1.25 eV and 36 at 1.5 eV.", "From 0.38 eV to 1.35 eV, ε₁ is negative for one polarisation and positive for another. But to count as hyperbolic it has to be larger in size than ε₂ in both, and no such range is 0.05 eV wide. Within that stretch it comes nearest at 0.76 eV, where ε is −17 + 72i across c and 15 + 55i along c.", "These values are from the mean of the spectra on several k-meshes, whose plasma energies are 2.9, 3.0 and 3.2 eV."]}], "notes_on_the_results": {"notes": ["The free electrons' plasma energy is 2.79 eV (3.0 across c and 2.4 along c). The plasmon is given for light polarised across c, where the crystal conducts best. With the transitions between bands, the lowest plasmon lies at 13.60 eV, where that polarisation's ε₁ rises through zero and ε₂, with the free electrons' part, is 0.45.", "For light polarised across c, the ε₂ of the transitions between bands is already over 1 at 0.3 eV, the lowest energy that is looked at, so no onset is given. A clear window, in which it stays under 1 just above the plasmon, is looked for only where the plasmon lies under 5 eV.", "At 633 nm, by axis, ε is −12 + 30i across c and 0.64 + 28i along c. Depending on the polarisation, it reflects 68% across c and 59% along c, a contrast of 10 points by the unrounded values.", "The absorption of a small sphere of it in water has no strong, clear peak between 0.5 and 5 eV, but rises to 66 μm² per μm³ by 5 eV. The sphere's plasmon needs ε₁ near −3.5 and a small ε₂.", "From 0.49 eV to 1.25 eV, ε₁ is negative for one polarisation and positive for another, and that is the widest of several such stretches. But to count as hyperbolic it has to be larger in size than ε₂ in both, and no such range is 0.05 eV wide. Within that stretch it comes nearest at 0.78 eV, where ε is −21 + 69i across c and 17 + 55i along c.", "The remaining notes are on the crystal's structure and ground state.", "Another structure of this formula, one built by analogy with a form of Sr₂Zn₅Si₃, in space group P4mm, lies 104 meV per atom below the crystal."]}, "run_times": {"this_property": ["Our DFT code, r²SCAN single point with independent-particle optics (10 atoms, 294 k-points, 147-point k-mesh for the optics, 127 bands, k·p interpolation between the k-points): 1.7 min on 4 vCPUs (Intel Xeon)."]}}